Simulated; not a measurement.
{"formula": "CaLa4Ir", "space_group": "P2_1/m", "property": "electric field gradients and quadrupole couplings", "method": {"name": "r²SCAN", "program": "our DFT code", "known_error": "In our tests on 74 crystals, none a known magnet or with a U, 83 quadrupole couplings lay typically 10% from the measured ones, but small ones can be far off, and in four salts with nearly degenerate d orbitals Fe's Mössbauer splittings were mostly 1.6 to 3 times too large."}, "notes": ["The gradients are for atoms at rest. Vzz is the tensor's principal value of largest size. A coupling is the size of eQVzz/h, for the isotope's tabulated quadrupole moment Q (Stone, IAEA, INDC(NDS)-0833, 2021). A site's number counts its element's sites in the structure's order. The gradients are calculated with harder PAW data than usual, which can change the gradients at elements other than Ir by about a tenth.", "Spin–orbit coupling is left out, which can move the gradients at and beside Ir. In our tests it moved some heavy elements' by next to nothing, and Bi's in Bi₂Se₃ by over half.", "The gradient at Ir is less sure than the known error says. In our repeats of gradients over 0.3 × 10²¹ V/m² that passed our other checks, our DFT code's and VASP's sizes differed by over a quarter at 17 of 48 sites of Ni and 12 of 44 of Ir, against 4% of all others.", "The gradients are those of the magnetic state, whose order, uneven filling of the orbitals or slight distortion can give a site a gradient or an asymmetry that the structure's symmetry forbids. Where it makes a site's atoms differ, the largest is given. An NQR line leaves out the hyperfine field of that order, which would split it.", "The remaining notes are on the crystal's structure and ground state.", "r²SCAN can give a metal moments that are too large, or that the real one lacks, and can choose the wrong order."], "caution": "Some of these results are doubtful; see the notes after them.", "structure": {"cell": {"a": 6.351, "b": 7.438, "c": 9.512, "beta": 102.42}, "sites": [["Ca", "2e", 0.2161, 0.25, 0.4389], ["La", "2e", 0.1189, 0.25, 0.0522], ["La", "2e", 0.7912, 0.25, 0.6865], ["La", "4f", 0.36, 0.5113, 0.8013], ["Ir", "2e", 0.6603, 0.25, 0.9584]], "relaxed_in": "r²SCAN", "starting_structure": "a calculated one from the Alexandria database"}, "values": {"sites": {"Ca": {"Vzz_1e21_V_per_m2": null}, "La1": {"Vzz_1e21_V_per_m2": 7.19, "asymmetry": 0.27, "isotope": "139La", "quadrupole_coupling_size_MHz": 35.8, "highest_NQR_line_MHz": 7.62}, "La2": {"Vzz_1e21_V_per_m2": -4.69, "asymmetry": 0.97, "isotope": "139La", "quadrupole_coupling_size_MHz": 23.4, "highest_NQR_line_MHz": 4.49}, "La3": {"Vzz_1e21_V_per_m2": -5.7, "asymmetry": 0.79, "isotope": "139La", "quadrupole_coupling_size_MHz": 28.4, "highest_NQR_line_MHz": 5.69}}}, "ground_state": {"method": "r²SCAN", "program": "our DFT code", "energy_above_hull_meV_per_atom": 68, "magnetic_order": "ferromagnetic", "kind_of_order_is_decided_in_this_method": false}, "notes_on_the_results": {"notes": ["In 10²¹ V/m², Vzz comes out as −0.5 (asymmetry 0.05) at Ca. That isn't given as a value, since it changes much with the k-points.", "At Ir, a coarser mesh of k-points changes the gradient by 5%.", "By Löwdin's projections, Ir's d orbitals hold 8.01 electrons, and dxy + dx²−y² − (dxz + dyz)/2 − dz² is +0.01, with z along the axis of Vzz. These counts move charge from anions to cations, so they compare only between sites with like neighbours, and to about 0.03 electron. A positive imbalance makes Vzz more positive, but uneven p orbitals, which aren't counted, often outweigh it.", "At La1, La2 and La3, a coarser mesh of k-points may change the gradient by up to a quarter, or by 0.04 × 10²¹ V/m² where it is small.", "Where the asymmetry is near 1, Vzz's sign and axis say little.", "The remaining notes are on the crystal's structure and ground state.", "The magnetic order is undecided, since a rougher run with opposed spins, which are slight within the atomic spheres, ended near or below parallel spins and wasn't followed up."]}, "run_times": {"this_property": ["Our DFT code, r²SCAN single point with electric field gradients (12 atoms, 420 k-points, spin-polarised, 800 eV cutoff): 35 min on 32 vCPUs (AMD EPYC).", "Our DFT code, r²SCAN single point with electric field gradients (12 atoms, 216 k-points, spin-polarised, 800 eV cutoff): 15 min on 16 vCPUs (AMD EPYC).", "Our DFT code, r²SCAN single point, 2 runs (12 atoms, 216 k-points, spin-polarised): 10 to 20 min each on 16 vCPUs (Intel Xeon).", "Together these used 31 vCPU-hours."]}}